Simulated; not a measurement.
{"formula": "BiNbO4", "space_group": "C2/c", "property": "band gap", "method": {"name": "HSE06, without phonons or spin–orbit coupling, but for the values that name the coupling", "program": "dft", "known_error": "In our tests on 25 oxides of early transition metals to which it gave 2 to 4 eV, HSE06 missed the measured gap, mostly an edge of absorption, by 0.4 eV on average, and was usually too wide."}, "notes": ["HSE06's band edges were sought on its k-mesh, at points where the ground state's bands lie at or near their edges, and where its own levels pointed to a narrower gap. So a place that symmetry doesn't fix is usually taken from those bands, and is only rough.", "The change that spin–orbit coupling makes to the gap is from HSE06 made self-consistent with it.", "Coordinates of k are in the reciprocal axes of the conventional cell."], "caution": "The crystal's structure or ground state is in some doubt; see the notes after the results.", "values": {"band_gap_eV": 3.52, "gap_type": "indirect", "valence_top_at": "near k = (0.47, 0, 0.19)", "conduction_bottom_at": "near k = (0.39, 1, −0.39)", "least_direct_gap_eV": 3.72, "least_direct_gap_at": "near k = (0.3, 1, −0.41)", "band_gap_with_spin_orbit_eV": 3.07, "least_direct_gap_with_spin_orbit_eV": 3.25}, "measured": ["Measured on BiNbO4 (phase not stated): band gap 3.5 eV.", "Measured on BiNbO4 (P-1): band gap 3.36 eV (powder, diffuse reflectance).", "Measured on NbBiO4 (P-1): optical gap 3.36 eV (at an unstated temperature, by diffuse reflectance, on a polycrystal).", "Measured on NbBiO4 (Pnna): optical gap 3.08 eV (at an unstated temperature, by diffuse reflectance, on a polycrystal)."], "structure": {"cell": {"a": 5.886, "b": 12.824, "c": 5.3, "beta": 111.46}, "sites": [["Bi", "4e", 0, 0.1684, 0.25], ["Nb", "4e", 0, 0.4293, 0.25], ["O", "8f", 0.1922, 0.4546, 0.6443], ["O", "8f", 0.2369, 0.3234, 0.2764]], "relaxed_in": "r²SCAN", "starting_structure": "a calculated one from the Alexandria database"}, "ground_state": {"method": "r²SCAN", "program": "dft", "energy_above_hull_meV_per_atom": 138, "band_gap_eV": 2.77, "band_gap_with_spin_orbit_eV": 2.37, "magnetic_order": "none"}, "notes_on_the_results": {"notes": ["The remaining notes are on the crystal's structure and ground state.", "The crystal lies 138 meV per atom above another structure of this formula, a measured one (COD 1532718) in space group Pnna."]}, "run_times": {"this_property": ["HSE06 single point with band energies, 2 runs (12 atoms): 12 s (24 k-points, bands at 4 k-points) and 14 s (48 k-points, bands at 8 k-points) on 16 vCPUs (AMD EPYC).", "HSE06+SOC single point with band energies (12 atoms, 24 k-points, bands at 4 k-points): 1.8 min on 16 vCPUs (AMD EPYC).", "Together these used 36 vCPU-minutes."]}}